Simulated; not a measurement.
{"formula": "PdCrTiO6", "space_group": "P4_2nm", "property": "lattice thermal conductivity", "of": {"temperature_K": 600}, "method": {"name": "the phonons' Boltzmann equation with three-phonon, four-phonon and isotope scattering but none by spins, and wave-like tunnelling between branches, on forces from r²SCAN", "program": "The DFT code, phono3py 4.13 and FourPhonon 1.3, with our own scripts for the force constants", "known_error": "In our test of r²SCAN near 300 K on 7 crystals with such strongly damped phonons, it was typically a factor of 1.4 from the measured value, and mostly too low. None of those was a metal or a magnet, or held hydrogen."}, "notes": ["The crystal is taken as perfectly ordered, and any mixing of its elements on one kind of site, as in a solid solution, would usually lower the conductivity, and greatly if their masses differ widely.", "The conductivity is a mean over directions, for the perfect lattice as it is at 0 K, whether or not that survives to this temperature.", "The strongest bonds set the cubic forces' share, which says little of a loosely held atom.", "The carriers' medians are weighted by the heat that each mode carries, and that of the free path needn't be the product of the other two. These medians follow whichever modes still carry the heat, so more scattering can raise them.", "Branches are counted from the lowest at each wavevector.", "The phonons' mesh has 405 wavevectors, and a listed mode's share of the heat is that of all its equivalent wavevectors together. The modes nearest Γ also stand for the longer waves that the mesh misses, so their shares, and those of the lowest frequencies, depend on the mesh. The four-phonon rates are sampled at random, so the lifetime and share of a mode that is scattered mostly that way can be far off.", "Tunnelling between branches is in the conductivity, and is left out of the shares of the heat and of the medians.", "The heat capacity and the diffusivity too are the vibrations' alone.", "Wavevectors q are in the reciprocal axes of the conventional cell.", "The remaining notes are on the crystal's structure and ground state.", "r²SCAN can choose the wrong magnetic order, or give one to a crystal that really has none."], "caution": "Some of these results are doubtful; see the notes after them.", "values": {"conductivity_W_per_m_K": 3.1, "conductivity_by_axis_W_per_m_K": {"a": 3.3, "b": 3.3, "c": 2.7}, "isotopically_pure_conductivity_W_per_m_K": 3.1, "conductivity_in_100_nm_grains_W_per_m_K": 2.8, "conductivity_by_axis_within_one_100_nm_grain_W_per_m_K": {"a": 3.0, "b": 3.0, "c": 2.4}, "frequency_below_which_heat_is_carried_in_100_nm_grains_cm-1": {"50%": 111, "90%": 302}, "percent_of_heat_by_the_lowest_three_branches_in_100_nm_grains": 52, "lattice_thermal_diffusivity_mm2_per_s": 0.83, "isochoric_heat_capacity_MJ_per_m3_K": 3.74, "heat_carriers": {"median_free_path_nm": 7.9, "median_speed_km_per_s": 3.8, "median_lifetime_ps": 1.4, "percent_of_heat_capacity_that_carries_half_the_heat": 0.6}, "frequency_below_which_heat_is_carried_cm-1": {"50%": 88, "90%": 284}, "percent_of_heat_by_frequency_cm-1": {"0 to 50": 15, "50 to 100": 38, "100 to 150": 17, "150 to 200": 12, "200 to 250": 6, "250 to 300": 4, "300 to 350": 3, "350 to 400": 1, "over 400": 4}, "percent_of_heat_by_branch": {"1": 25, "2": 14, "3": 19, "4": 6, "5": 8, "6": 2, "7 to 54": 27}, "modes_that_carry_the_most_heat": [{"branch": 3, "at": "q = (1/9, 0, 0)", "equivalent_wavevectors": 4, "frequency_cm-1": 59, "speed_km_per_s": 7.1, "lifetime_ps": 7.2, "percent_of_heat": 7.6}, {"branch": 1, "at": "q = (1/9, 0, 1/5)", "equivalent_wavevectors": 8, "frequency_cm-1": 44, "speed_km_per_s": 3.8, "lifetime_ps": 11, "percent_of_heat": 5.4}, {"branch": 3, "at": "q = (0, 0, 1/5)", "equivalent_wavevectors": 2, "frequency_cm-1": 66, "speed_km_per_s": 8.7, "lifetime_ps": 6.8, "percent_of_heat": 4.8}, {"branch": 1, "at": "q = (1/9, 0, 0)", "equivalent_wavevectors": 4, "frequency_cm-1": 34, "speed_km_per_s": 4.3, "lifetime_ps": 11, "percent_of_heat": 4.2}, {"branch": 1, "at": "q = (2/9, 1/9, 0)", "equivalent_wavevectors": 8, "frequency_cm-1": 70, "speed_km_per_s": 6.7, "lifetime_ps": 3.2, "percent_of_heat": 3.9}, {"branch": 2, "at": "q = (1/9, 0, 0)", "equivalent_wavevectors": 4, "frequency_cm-1": 51, "speed_km_per_s": 6.2, "lifetime_ps": 4.0, "percent_of_heat": 3.1}, {"branch": 2, "at": "q = (1/9, 1/9, 1/5)", "equivalent_wavevectors": 8, "frequency_cm-1": 65, "speed_km_per_s": 4.6, "lifetime_ps": 3.9, "percent_of_heat": 2.5}, {"branch": 5, "at": "q = (1/9, 0, 2/5)", "equivalent_wavevectors": 8, "frequency_cm-1": 142, "speed_km_per_s": 7.0, "lifetime_ps": 1.7, "percent_of_heat": 2.2}], "heat_capacity_weighted_anharmonic_linewidth_percent_of_frequency": 6.7, "cubic_forces_at_classical_thermal_displacements_percent_of_harmonic": 19, "four_phonon_percent_of_heat_carrying_phonons_scattering": 19, "tunnelling_percent_of_conductivity": 34}, "structure": {"cell": {"a": 4.522, "c": 8.94}, "sites": [["Pd", "2a", 0, 0, 0], ["Cr", "2a", 0, 0, 0.3352], ["Ti", "2a", 0, 0, 0.6659], ["O", "4c", 0.1907, 0.1907, 0.4995], ["O", "4c", 0.1941, 0.1941, 0.1744], ["O", "4c", 0.2046, 0.2046, 0.829]], "relaxed_in": "r²SCAN", "starting_structure": "a calculated one from the Alexandria database"}, "ground_state": {"method": "r²SCAN", "program": "dft", "energy_above_hull_meV_per_atom": 44, "magnetic_order": "antiferromagnetic"}, "notes_on_the_results": {"notes": ["The force constants were fitted to the forces in 40 randomly displaced supercells, without the long-range forces of Born charges, which couldn't be calculated.", "The forces are those of the antiferromagnetic state that was calculated, at 0 K. Its spins then have less symmetry than the crystal, so the fit averages the force constants over their domains, and misses the harmonic forces by 2.9%. Heat that the spins carry is left out, and so is their scattering of phonons. That scattering would lower the lattice's part, above all where the spins are disordered. In our test at 300 K, MnF₂, MnO and MnTe, and NiO and Fe₂O₃ with a U, came out at 0.7 to 1.4 times their measured conductivities, but Cr₂O₃ at 3.4 times.", "The conductivity would be 18% higher without four-phonon scattering, and unchanged in the relaxation-time approximation.", "Our own correction for the longest sound waves, which phono3py's mesh samples poorly, gives 10% of the conductivity.", "The grains' walls are taken to scatter every phonon. The conductivity in grains includes 1.1 W/(m K) of tunnelling, which was calculated again with the walls' scattering added to the modes' widths. The values by axis within one grain include tunnelling.", "Tunnelling isn't calculated again for the mean values without four-phonon scattering and with one isotope of each element, but is held at 1.1 W/(m K).", "By the fitted force constants, the lowest optical mode at Γ is 96 cm⁻¹, moving the atoms mostly perpendicular to c, with 56% of its kinetic energy on Ti, 19% on Cr and 16% on Pd; and the lowest mode of the waves that double the cell, at Z, is 40 cm⁻¹, moving the atoms mostly perpendicular to c, with 36% of its kinetic energy on Ti, 23% on Cr, 22% on Pd and 19% on O. A mode can be low because its atoms are heavy, so these shares needn't show which atom is held most loosely. But a separate calculation by frozen waves gave 56 cm⁻¹ for the lowest mode of the waves that double the cell. So at least one of the two calculations is off there, and the conductivity may be too.", "At 600 K its phonons are strongly damped. Heat then also shifts their frequencies, which is left out, and can change the value by a third or more.", "A separate calculation of its harmonic spectrum, by frozen waves, found no imaginary mode at its own wavevectors.", "The remaining notes are on the crystal's structure and ground state.", "In its magnetic order, a distortion strains the crystal by up to 0.4% and shifts atoms by up to 0.05 Å, which is averaged out in the structure that is given.", "Without a U, the gap in r²SCAN of a compound with moments on an open d shell can be several times too narrow."]}, "run_times": {"this_property": ["Drawing of randomly displaced supercells: 3 s on 4 vCPUs (AMD EPYC).", "r²SCAN single point, 44 runs (spin-polarised): from 2.0 min (108 atoms, 18 k-points) to 14 min (180 atoms, 18 k-points) on 16 vCPUs (AMD EPYC), summing to 3.8 h.", "PBEsol+U single point, 4 runs (36 atoms, 24 k-points, spin-polarised): 26 to 34 s each on 4 vCPUs (AMD EPYC), summing to 2.0 min.", "PBEsol+U single point, 2 runs (36 atoms, spin-polarised): 60 s (108 k-points) and 69 s (128 k-points) on 16 vCPUs (AMD EPYC).", "PBEsol+U search for the lowest filling of the orbitals (36 atoms, 8 k-points, spin-polarised, light settings): 3.3 min on 4 vCPUs (AMD EPYC).", "PBEsol+U relaxation (36 atoms, 60 k-points, spin-polarised, 8 steps): 52 s on 16 vCPUs (AMD EPYC).", "PBEsol+U single point with band energies, 2 runs (36 atoms, 108 k-points, spin-polarised): 36 s (bands at 5 k-points) and 1.8 min (bands at 129 k-points) on 16 vCPUs (AMD EPYC).", "phono3py and FourPhonon, phonon Boltzmann transport with three-phonon scattering and randomly sampled four-phonon processes, after a fit of force constants to given forces (18 atoms, 405 three-phonon q-points): 3.1 min on 16 vCPUs (Intel Xeon).", "Together these used 63 vCPU-hours."]}}